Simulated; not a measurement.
{"formula": "Na6InSn2", "space_group": "R-3m", "property": "electric field gradients and quadrupole couplings", "method": {"name": "r²SCAN", "program": "dft", "known_error": "In our tests on 74 crystals, 83 quadrupole couplings of various elements lay typically 10% from the measured ones, and within 25% four times in five, though small ones can be far off."}, "notes": ["The gradients are for atoms at rest. Vzz is the tensor's principal value of largest size. A coupling is the size of eQVzz/h, for the isotope's tabulated quadrupole moment Q (Stone, IAEA, INDC(NDS)-0833, 2021). A site's number counts its element's sites in the structure's order.", "Spin–orbit coupling is left out, which can move the gradients at and beside In and Sn. In our tests it moved some heavy elements' by next to nothing, and Bi's in Bi₂Se₃ by over half."], "values": {"sites": {"Na1": {"Vzz_1e21_V_per_m2": -0.07, "asymmetry": 0.0, "isotope": "23Na", "quadrupole_coupling_size_MHz": 0.176, "highest_NQR_line_MHz": 0.088}, "Na2": {"Vzz_1e21_V_per_m2": 0.6, "asymmetry": 0.0, "isotope": "23Na", "quadrupole_coupling_size_MHz": 1.52, "highest_NQR_line_MHz": 0.76}, "Na3": {"Vzz_1e21_V_per_m2": 1.32, "asymmetry": 0.0, "isotope": "23Na", "quadrupole_coupling_size_MHz": 3.31, "highest_NQR_line_MHz": 1.66}, "In": {"Vzz_1e21_V_per_m2": -15.0, "asymmetry": 0.0, "Vzz_axis": "along c (towards a neighbouring Sn)", "isotope": "115In", "quadrupole_coupling_size_MHz": 280, "highest_NQR_line_MHz": 46.7}, "Sn": {"Vzz_1e21_V_per_m2": 13.9, "asymmetry": 0.0}}}, "structure": {"cell": {"a": 5.49, "c": 30.697}, "sites": [["Na", "6c", 0, 0, 0.1935], ["Na", "6c", 0, 0, 0.2964], ["Na", "6c", 0, 0, 0.418], ["In", "3a", 0, 0, 0], ["Sn", "6c", 0, 0, 0.0907]], "relaxed_in": "r²SCAN", "starting_structure": "a calculated one from the Alexandria database"}, "ground_state": {"method": "r²SCAN", "program": "dft", "energy_above_hull_meV_per_atom": 19, "magnetic_order": "none"}, "notes_on_the_results": {"notes": ["By Löwdin's projections, In's p orbital along the axis of Vzz holds 0.79 electrons, and the two across it 0.88 each on average. These counts move charge from anions to cations, so they compare only between sites with like neighbours, and to about 0.03 electron. In our tests an imbalance of under 0.2 electron followed the gradient poorly.", "At Na1, Na2, Na3 and Sn, a coarser mesh of k-points may change the gradient by up to a quarter, or by 0.04 × 10²¹ V/m² where it is small."]}, "run_times": {"this_property": ["r²SCAN single point with electric field gradients, 2 runs (9 atoms): 8 s (864 k-points) and 21 s (1,728 k-points) on 16 vCPUs (Intel Xeon).", "r²SCAN single point (9 atoms, 392 k-points): 32 s on 4 vCPUs (Intel Xeon).", "Together these used 9.9 vCPU-minutes."]}}